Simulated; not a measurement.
{"material": "amorphous Ge₃₄Se₆₆", "family": "infrared chalcogenide glasses", "design": {"base": "Se", "second": "Ge", "second_percent": 34, "third": null, "third_percent": 0, "fourth": null, "fourth_percent": 0}, "nominal_atomic_percent": {"Ge": 34.0, "Se": 66.0}, "method": "One cell of this glass, which learned potentials quenched from the melt and DFT then relaxed. One cell's values scatter about the glass's. The melts were cooled under a load, which was chosen to bring six trial glasses near their measured densities. So fast a quench leaves more disorder than a real glass has, and the composition may really crystallise or unmix. VASP then calculated the cells in r²SCAN+rVV10 at one k-point, without spin. A cell counts as relaxed if no force is over 0.15 eV/Å. A learned potential proposes how the ions follow a strain or a field, and directions in which it slides are pinned. That can leave one cell's modulus a fifth too high. The moduli are Voigt's averages, an upper bound. Neighbours are counted within 0.4 Å of the sum of their covalent radii but not across four-membered rings, and their means are over the atoms. The mean bond length averages each kind of bond's median. The formation energy is from the elements' crystals and molecules, whose runs had their own cutoff and k-meshes, with no correction. The electrons' responses are plain r²SCAN's. The spectrum is of independent electrons on a finer mesh, with the empty bands raised by HSE06's shift. Tauc's line is fitted where α is 100,000 to 400,000 per cm. The index is at 1550 nm, from that spectrum alone. The index leaves out the defects' absorption, below the Tauc gap or under 0.25 eV in r²SCAN. A nearly gapless cell's index can be a fifth from the others'.", "check_against_measurements": {"summary": "Against measurements on chalcogenide films and glasses, this method's mean error, and its root-mean-square error in a change, were: density 3% low and 4% (32 cases, and 1 with no value); Young's modulus 14% low and 20% (32 cases); index 7% high and 11% (18 cases); dielectric constant κ 4% high and 24% (8 cases, and 2 with no value); Tauc gap 22% low and 29% (27 cases). Over amorphous materials of all sorts, they were 1% high and 2% for 50 bond lengths, and 1% high and 13% for 53 coordination numbers. Between like materials the Tauc gap did no better than predicting no change. There were too few cases to judge dielectric constant κ. No formation energy or thermal conductivity was compared.", "properties": {"density": {"bar": "met", "least_change_taken_as_resolved": "10%"}, "Young's modulus": {"bar": "missed, with an error in a change of 20%, against a bar of 13% and 44% for predicting no change", "least_change_taken_as_resolved": "22%"}, "refractive index": {"bar": "missed, with an error in a change of 11%, against a bar of 3.5% and 22% for predicting no change", "least_change_taken_as_resolved": "13%"}, "mean bond length": {"bar": "missed, with an error in a change of 2.7% among films, against a bar of 2% and 22% for predicting no change", "least_change_taken_as_resolved": "4%"}, "mean coordination number": {"bar": "missed, with an error in a change of 13% (15% among films), against a bar of 10% and 69% for predicting no change", "least_change_taken_as_resolved": "17%"}}, "failed": {"Tauc gap, between like materials": "an error in a change of 29%, against a bar of 9% and 24% for predicting no change"}}, "atoms_in_the_cell": {"Ge": 34, "Se": 66}, "density_g_per_cm3": 4.285, "youngs_modulus_gpa": 17.409, "mean_coordination": 2.66, "mean_bond_length_angstrom": 2.386, "formation_energy_ev_per_atom": -0.189, "static_dielectric_constant": 9.637, "refractive_index": 2.598, "tauc_gap_ev": 1.307, "bulk_modulus_gpa": 13.264, "shear_modulus_gpa": 6.794, "electronic_dielectric_constant": 6.564, "hse06_gap_between_levels_at_gamma_ev": 1.521, "failures": [], "structure_from_the_learned_potential": {"cubic_cell_side_angstrom": 14.404, "positions_angstrom": {"Ge": [[12.092, 11.138, 1.484], [13.81, 2.252, 10.92], [3.57, 10.754, 11.026], [1.896, 3.624, 12.24], [6.209, 8.746, 5.525], [8.769, 9.804, 7.974], [10.745, 1.082, 4.893], [13.464, 5.274, 3.336], [2.287, 12.901, 3.651], [0.944, 4.42, 6.656], [11.356, 10.534, 4.953], [12.71, 9.79, 8.982], [5.275, 2.929, 10.7], [3.925, 13.792, 9.201], [7.402, 3.149, 14.097], [9.514, 13.839, 14.329], [9.754, 1.098, 11.025], [3.903, 11.688, 5.965], [6.959, 9.645, 10.961], [12.32, 8.984, 12.769], [13.034, 7.406, 6.127], [9.401, 8.136, 12.926], [6.34, 8.909, 0.071], [1.345, 5.848, 0.451], [5.785, 3.194, 3.032], [8.936, 3.443, 10.879], [7.828, 0.365, 2.403], [3.059, 8.11, 13.915], [12.174, 12.852, 11.79], [4.284, 11.848, 0.672], [13.355, 14.083, 3.842], [5.211, 5.182, 5.105], [11.209, 2.383, 8.3], [0.608, 12.432, 9.829]], "Se": [[7.371, 10.544, 4.428], [13.806, 8.906, 10.9], [9.005, 4.49, 12.995], [1.564, 11.856, 5.678], [6.367, 6.976, 3.986], [7.291, 8.022, 7.543], [1.658, 14.21, 8.624], [4.315, 12.971, 11.398], [2.677, 3.92, 0.066], [8.443, 0.338, 4.688], [5.741, 1.955, 12.874], [7.969, 12.69, 1.282], [13.57, 11.765, 3.259], [2.775, 10.431, 13.317], [5.293, 1.307, 8.944], [14.168, 4.508, 11.548], [9.854, 0.46, 8.768], [10.737, 3.12, 6.108], [3.506, 4.507, 10.697], [5.604, 1.05, 2.044], [13.54, 5.273, 0.963], [0.198, 12.693, 12.133], [3.709, 4.183, 3.516], [11.829, 1.18, 2.781], [4.877, 9.1, 9.999], [11.944, 1.181, 12.126], [1.116, 0.596, 3.63], [0.151, 3.561, 4.429], [11.346, 6.822, 12.99], [8.676, 13.695, 12.126], [8.004, 7.536, 11.111], [6.81, 3.396, 5.154], [10.215, 10.417, 2.702], [14.203, 7.437, 4.073], [5.212, 12.356, 7.807], [8.093, 11.294, 9.664], [4.599, 13.057, 4.152], [12.764, 12.204, 8.942], [1.349, 1.338, 11.945], [9.2, 1.72, 0.861], [2.017, 11.753, 1.637], [10.367, 10.302, 12.577], [6.787, 10.773, 13.02], [10.678, 8.568, 8.702], [3.951, 9.33, 5.758], [6.969, 4.599, 1.484], [13.989, 9.398, 7.026], [11.071, 5.041, 3.416], [13.553, 9.669, 0.303], [1.939, 10.54, 9.319], [10.686, 7.941, 5.457], [13.226, 5.557, 7.484], [5.224, 9.833, 1.908], [13.519, 1.82, 8.593], [8.39, 7.891, 0.641], [10.787, 4.303, 9.688], [4.122, 5.769, 7.093], [10.664, 7.322, 3.158], [11.848, 13.208, 0.155], [12.185, 13.907, 5.941], [2.169, 6.445, 5.868], [2.458, 7.523, 1.725], [5.14, 7.23, 13.316], [7.047, 4.135, 9.649], [1.318, 7.015, 12.748], [8.972, 11.293, 6.06]]}}, "structure_relaxed_by_dft": {"cubic_cell_side_angstrom": 14.386, "positions_angstrom": {"Ge": [[12.125, 11.139, 1.482], [13.686, 2.291, 11.027], [3.612, 10.869, 10.916], [1.935, 3.673, 12.017], [6.389, 8.752, 5.538], [8.847, 9.762, 8.048], [10.75, 1.074, 4.928], [13.525, 5.205, 3.322], [2.345, 12.885, 3.634], [1.031, 4.394, 6.723], [11.481, 10.307, 4.898], [12.681, 9.671, 9.023], [4.902, 2.838, 10.199], [3.83, 13.822, 9.007], [7.108, 2.985, 14.144], [9.516, 13.873, 0.008], [9.595, 1.204, 11.093], [3.939, 11.57, 5.925], [6.956, 9.621, 10.967], [12.308, 8.904, 12.835], [13.04, 7.299, 6.146], [9.365, 8.08, 12.97], [6.312, 8.966, 0.089], [1.461, 5.818, 0.393], [5.995, 3.286, 3.147], [8.663, 3.496, 10.886], [7.855, 0.423, 2.446], [3.044, 8.222, 13.894], [12.039, 12.939, 11.75], [4.349, 11.931, 0.522], [13.394, 14.051, 3.951], [5.399, 5.281, 5.173], [11.085, 2.419, 8.355], [0.51, 12.354, 9.769]], "Se": [[7.403, 10.778, 4.719], [13.782, 8.82, 10.948], [8.713, 4.517, 12.98], [1.605, 11.579, 5.507], [6.702, 6.991, 4.027], [7.341, 8.023, 7.603], [1.519, 14.097, 8.503], [4.285, 13.162, 11.276], [2.944, 4.055, 14.162], [8.45, 0.358, 4.736], [4.942, 1.735, 12.19], [8.004, 12.688, 1.38], [13.632, 11.761, 3.24], [2.775, 10.537, 13.236], [4.871, 1.402, 8.269], [14.092, 4.552, 11.609], [9.79, 0.469, 8.85], [10.761, 3.13, 6.119], [3.153, 4.475, 10.141], [5.623, 1.133, 2.18], [13.683, 5.089, 0.953], [0.077, 12.722, 12.063], [3.913, 4.367, 3.545], [11.872, 1.098, 2.823], [4.863, 9.052, 10.061], [11.777, 1.302, 12.25], [1.184, 0.58, 3.88], [0.237, 3.545, 4.486], [11.297, 6.755, 13.139], [8.556, 13.764, 12.231], [7.958, 7.487, 11.154], [6.873, 3.405, 5.352], [10.267, 10.366, 2.698], [14.208, 7.393, 4.08], [5.082, 12.122, 7.897], [8.153, 11.275, 9.694], [4.642, 13.082, 4.234], [12.634, 12.077, 8.908], [1.327, 1.378, 11.875], [9.266, 1.714, 0.954], [2.062, 12.017, 1.49], [10.361, 10.243, 12.624], [6.843, 10.806, 13.0], [10.684, 8.417, 8.729], [4.1, 9.252, 5.535], [7.466, 4.455, 1.734], [14.002, 9.277, 7.09], [11.125, 4.92, 3.3], [13.591, 9.646, 0.332], [1.874, 10.463, 9.333], [10.672, 7.768, 5.449], [13.244, 5.479, 7.539], [5.165, 9.931, 1.873], [13.384, 1.85, 8.709], [8.338, 7.911, 0.693], [10.576, 4.326, 9.703], [4.252, 5.945, 7.118], [10.703, 7.206, 3.119], [11.86, 13.175, 0.131], [12.164, 13.884, 6.02], [2.234, 6.451, 5.93], [2.445, 7.566, 1.718], [5.117, 7.264, 13.361], [6.868, 4.054, 9.452], [1.309, 7.101, 12.74], [9.256, 11.228, 6.138]]}}, "run_times": ["melt and quench on a learned NEP in LAMMPS, and an anneal on PET-MAD-S 1.6, 6 runs (100 atoms): 738 to 1,426 s each on 4 vCPUs (AMD EPYC, Intel Xeon).", "r²SCAN+rVV10 relaxation in VASP, 6 runs (100 atoms): 530 to 1,140 s each on 16 vCPUs (AMD EPYC, Intel Xeon).", "r²SCAN response to a field in VASP, 4 runs (100 atoms): 1,056 to 2,379 s each on 16 vCPUs (AMD EPYC, Intel Xeon).", "r²SCAN+rVV10 force constants in VASP, 4 runs (100 atoms): 523 to 826 s each on 16 vCPUs (AMD EPYC, Intel Xeon).", "r²SCAN+rVV10 elastic constants in VASP, 6 runs (100 atoms): 701 to 1,285 s each on 16 vCPUs (AMD EPYC, Intel Xeon).", "HSE06 levels in VASP, 4 runs (100 atoms): 161 to 262 s each on 16 vCPUs (AMD EPYC, Intel Xeon).", "r²SCAN optical spectrum in VASP, 4 runs (100 atoms): 353 to 557 s each on 16 vCPUs (AMD EPYC, Intel Xeon)."]}